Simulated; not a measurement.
{"formula": "Na3LiU2S6", "space_group": "C2/m", "property": "Bader charges", "method": {"name": "r²SCAN, with Bader's analysis of the density", "program": "our DFT code", "known_error": "In our tests on over 100 crystals, our DFT code's and VASP's mean charges of an element differed by 0.01 e in the median, and by about 0.3 e at most, in perchlorates, where our DFT code's match a calculation with all the electrons."}, "notes": ["A Bader charge is not an oxidation state: in a salt it's usually smaller, and in an alloy it also counts how the atoms share the space.", "Our own script averages the atoms' charges, and gives any maximum of the density on a bond between two like atoms of a non-metal or metalloid to those atoms.", "Electrons between the atoms, as in an electride, count as an atom's unless the density has a maximum there.", "The values leave out spin–orbit coupling.", "The remaining notes are on the crystal's structure and ground state.", "A partly filled 5f shell has several states in r²SCAN, and a calculation can end in one that is up to 0.1 eV per atom above the lowest, with another gap and another ranking of the magnetic orders.", "The ground state's moments on uranium are the spins alone, without the orbital moments that spin–orbit coupling brings. The real moments on uranium, and their order, may be quite different, or they may vanish.", "r²SCAN puts the filled 5f levels of uranium too high and the empty ones too low, which can close a gap, and then makes its magnetic order unreliable.", "The ground state's two gaps alone don't show whether spin–orbit coupling has inverted the bands.", "r²SCAN can give a metal moments that are too large, or that the real one lacks, and can choose the wrong order."], "caution": "The crystal's structure or ground state is in some doubt; see the notes after the results.", "structure": {"cell": {"a": 6.898, "b": 11.937, "c": 6.955, "beta": 109.3}, "sites": [["Na", "2a", 0, 0, 0], ["Na", "4g", 0, 0.3387, 0], ["Li", "2d", 0, 0.5, 0.5], ["U", "4h", 0, 0.1672, 0.5], ["S", "4i", 0.2306, 0, 0.7276], ["S", "8j", 0.2488, 0.3272, 0.727]], "relaxed_in": "r²SCAN", "starting_structure": "a calculated one, made by putting other elements into a structure from the Materials Project or the Crystallography Open Database and relaxing it with the learned potential PET-OMat"}, "values": {"mean_charges_e": {"Na": 0.87, "Li": 0.92, "U": 2.1, "S": -1.29}, "mean_basin_volumes_Å3": {"Na": 9.4, "Li": 4.2, "U": 19.4, "S": 33.2}}, "ground_state": {"method": "r²SCAN", "program": "our DFT code", "energy_above_hull_meV_per_atom": 3, "magnetic_order": "ferromagnetic", "kind_of_order_is_decided_in_this_method": false}, "notes_on_the_results": {"notes": ["The remaining notes are on the crystal's structure and ground state.", "The magnetic order is undecided, since the lowest states are too close to rank with confidence.", "The ground state's bands, in r²SCAN, touch or overlap only slightly, and that functional can close a real gap."]}, "run_times": {"this_property": ["Our DFT code, r²SCAN single point with Bader charges (12 atoms, 384 k-points, spin-polarised): 99 s on 16 vCPUs (Intel Xeon)."]}}